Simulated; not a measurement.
{"formula": "VAs2O7", "space_group": "P2_1", "property": "Bader charges", "method": {"name": "r²SCAN+U (U = 1 eV on V), with Bader's analysis of the density", "program": "our DFT code", "known_error": "In our tests on over 100 crystals, our DFT code's and VASP's mean charges of an element differed by 0.01 e in the median, and by about 0.3 e at most, in perchlorates, where our DFT code's match a calculation with all the electrons."}, "notes": ["Sites are numbered by element in the order of the structure's list, and are given only where an element's atoms differ by 0.05 e or more.", "A Bader charge is not an oxidation state: in a salt it's usually smaller, and in an alloy it also counts how the atoms share the space.", "Our own script averages the atoms' charges, and gives any maximum of the density on a bond between two like atoms of a non-metal or metalloid to those atoms.", "The remaining notes are on the crystal's structure and ground state.", "r²SCAN+U can choose the wrong magnetic order, or give one to a crystal that really has none.", "A U can give moments to a compound with one d electron that really has none, as it does the metal SrVO₃, and VO₂, whose ions really pair."], "values": {"mean_charges_e": {"V": 2.33, "As": 2.87, "O": -1.15}, "charges_of_unlike_sites_e": {"O1": -1.17, "O2": -1.16, "O3": -1.14, "O4": -1.17, "O5": -1.17, "O6": -1.12, "O7": -1.14}, "mean_basin_volumes_Å3": {"V": 6.8, "As": 7.7, "O": 15.8}}, "structure": {"cell": {"a": 4.957, "b": 7.979, "c": 7.265, "beta": 106.88}, "sites": [["V", "2a", 0.2124, 0, 0.2274], ["As", "2a", 0.2184, 0.2722, 0.5931], ["As", "2a", 0.4031, 0.6749, 0.009], ["O", "2a", 0.1099, 0.1698, 0.386], ["O", "2a", 0.0715, 0.8218, 0.3415], ["O", "2a", 0.156, 0.5277, 0.9537], ["O", "2a", 0.2818, 0.8677, 0.0233], ["O", "2a", 0.397, 0.1206, 0.7576], ["O", "2a", 0.3817, 0.1791, 0.1317], ["O", "2a", 0.4179, 0.4414, 0.594]], "relaxed_in": "r²SCAN+U (U = 1 eV on V)", "starting_structure": "a calculated one from the Open Quantum Materials Database"}, "ground_state": {"method": "r²SCAN+U", "program": "our DFT code", "energy_above_hull_meV_per_atom": 7, "magnetic_order": "antiferromagnetic"}, "notes_on_the_results": {"notes": ["The basins leave out 3% of the cell, where the density is under 0.001 electrons per bohr³."]}, "run_times": {"this_property": ["Our DFT code, r²SCAN+U single point with Bader charges (40 atoms, 72 k-points, spin-polarised): 1.9 min on 16 vCPUs (AMD EPYC)."]}}